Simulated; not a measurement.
{"formula": "PdSn4As2", "space_group": "C2/m", "property": "orbital make-up of the electronic states", "method": {"name": "r²SCAN+rVV10, with Löwdin's projections of the states", "program": "our DFT code", "known_error": "In our tests on 61 crystals, our DFT code and VASP agreed within 0.05 eV on a centre and 1 point on a share nine times in ten, but another choice of orbitals often changes a share by 10 to 60% of itself, and typically moves a centre by 0.1 eV, or by 0.3 for an early metal's d and 0.7 for a metal's p."}, "notes": ["Our DFT code projects the states on free atoms' orbitals, made orthogonal by Löwdin's method, and our own script averages over energy, so counts and shares are approximate.", "A shell's centre is the mean energy of the middle 80% of its filled states, over all its element's atoms, and its marks are the means around their 10% and 90% points. Its count includes its share of the bonds, so a formally empty shell has one too.", "Energies are from the Fermi level, and states are counted down to −12 eV, or −17 for Sn 5s, Sn 5p, As 4s and As 4p. A shell may have gaps between its marks, so its centre is a mean and needn't be a level. Weight in a distant band can pull a mark far out, and the centre too.", "Densities of states are of both spins, and are converged to about 5%, except beside narrow peaks and in dips. Those at the Fermi level are averaged over about 0.1 eV, so beside a steep edge they take in its tail.", "The rest of the states lies in shells that aren't named, such as most elements' outer s, or in no orbital, as between the atoms. Most metals' empty p shells aren't projected on, so their neighbours' counts and shares take in part of that weight.", "These states are calculated without spin–orbit coupling, which would split Sn 5p."], "structure": {"cell": {"a": 12.456, "b": 3.957, "c": 7.568, "beta": 109.31}, "sites": [["Pd", "2a", 0, 0, 0], ["Sn", "4i", 0.1225, 0, 0.3535], ["Sn", "4i", 0.3574, 0, 0.0482], ["As", "4i", 0.3493, 0, 0.4022]], "relaxed_in": "r²SCAN+rVV10", "starting_structure": "a calculated one from the Alexandria database"}, "values": {"filled_shells": {"Pd 4d": {"electrons_per_atom": 9.3, "centre_eV": -3.68, "lower_mark_eV": -5.1, "upper_mark_eV": -2.4}, "Sn 5s": {"electrons_per_atom": 1.5, "centre_eV": -7.07, "lower_mark_eV": -10.5, "upper_mark_eV": -2.2}, "Sn 5p": {"electrons_per_atom": 2.3, "centre_eV": -3.5, "lower_mark_eV": null, "upper_mark_eV": -0.8}, "As 4s": {"electrons_per_atom": 1.6, "centre_eV": -11.17, "lower_mark_eV": -12.9, "upper_mark_eV": -5.9}, "As 4p": {"electrons_per_atom": 3.6, "centre_eV": -3.37, "lower_mark_eV": -7.7, "upper_mark_eV": -1.2}}, "states_at_the_fermi_level_per_eV_per_atom": 0.24, "mean_states_per_eV_per_atom_in_ranges_from_the_fermi_level": {"−1.5 to 0 eV": 0.37, "−0.3 to 0 eV": 0.27, "0 to 0.3 eV": 0.26, "0 to 1.5 eV": 0.4}, "shares_at_the_fermi_level_percent": {"Sn 5p": 62, "Sn 5s": 13, "As 4p": 11, "Pd 4d": 8, "As 4s": 2, "the rest": 4}, "states_at_the_fermi_level_per_eV_per_atom_of_its_element": {"Pd 4d": 0.13, "Sn 5s": 0.056, "Sn 5p": 0.26, "As 4s": 0.014, "As 4p": 0.093}}, "ground_state": {"method": "r²SCAN+rVV10", "program": "our DFT code", "energy_above_hull_meV_per_atom": 70, "magnetic_order": "none"}, "notes_on_the_results": {"notes": ["Part of Sn 5p lies far down, among the s bands, which pull its lower mark down to −9.3 eV, so that isn't given as a value.", "Within 1.5 eV of the Fermi level the density of states, per eV and atom and averaged over about 0.1 eV, is highest (0.59) at −1.45 eV. Within 1.5 eV of the Fermi level it is lowest (0.23) at −0.50 eV.", "The remaining notes are on the crystal's structure and ground state.", "The crystal's relaxation began in space group P-1 with 7 atoms in the primitive cell, and ended within 0.03 Å of the higher symmetry of space group C2/m."]}, "run_times": {"this_property": ["Our DFT code, r²SCAN+rVV10 single point with density of states (7 atoms, 300 k-points, 1,782-point k-mesh for the density of states): 2.3 min on 16 vCPUs (Intel Xeon)."]}}